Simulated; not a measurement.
{"formula": "TiVO3", "space_group": "P1", "property": "magnetic ground state among collinear orders", "method": {"name": "r²SCAN+U (U = 1.4 eV on Ti and 1 eV on V)", "program": "dft", "known_error": "On oxides and halides with a U in our tests, it told rightly whether a magnet has a net moment or is an antiferromagnet in 158 of 184, missed measured ordered moments by 0.3 μB on average, and gave an order to 10 of 11 that really have none. Its competing phases and elements may have used one too. Put on one zero, their energies agreed within 0.13 meV per atom in nine of ten, but about one magnetic run in fifty ended in another state."}, "notes": ["The moments are spins alone, and a site's is that within a sphere whose radius is about 0.4 of its atom's shortest bond.", "A label such as Ti1 counts that element's sites, in the structure's order.", "In our tests on oxides, the gap in r²SCAN with a U missed measured ones by 0.5 eV on average, and was about as often too wide as too narrow."], "caution": "Some of these results are doubtful; see the notes after them.", "values": {"magnetic_order": "ferrimagnetic", "kind_of_order_is_decided_in_this_method": true, "net_moment_μB_per_formula_unit": 0.0, "site_moments_μB": {"Ti1": 0.05, "Ti2": -0.04, "Ti3": 0.07, "Ti4": -0.06, "V1": 1.9, "V2": 1.98, "V3": -1.99, "V4": -1.92}, "list_of_orders": [{"order": "the ground state's order (spins opposed in all of the V1–V3 pairs at 2.81 Å, all of the V2–V3 pairs at 2.98 Å, all of the V1–V3 pairs at 3.49 Å and none of the V1–V2 pairs at 3.76 Å)", "energy_meV_per_magnetic_atom": -132}, {"order": "spins opposed in none of the Ti4–V4 pairs at 2.81 Å, all of the V1–V3 pairs at 2.81 Å, all of the Ti4–V3 pairs at 2.97 Å, all of the V2–V3 pairs at 2.98 Å, all of the V1–V3 pairs at 3.49 Å, none of the Ti4–V1 pairs at 3.69 Å, none at 3.76 Å and all of the V1–V2 pairs at 3.76 Å (0.2 μB on Ti)", "energy_meV_per_magnetic_atom": -130}, {"order": "spins opposed in all of the V1–V3 pairs at 2.81 Å, all of the V2–V3 pairs at 2.98 Å, none of the V1–V3 pairs at 3.49 Å and none of the V1–V2 pairs at 3.76 Å", "energy_meV_per_magnetic_atom": -127}, {"order": "spins opposed in all of the Ti4–V4 pairs at 2.81 Å, none of the V1–V3 pairs at 2.81 Å, none of the Ti4–V3 pairs at 2.97 Å, all of the V2–V3 pairs at 2.98 Å, none of the V1–V3 pairs at 3.49 Å, none of the Ti4–V1 pairs at 3.69 Å, none at 3.76 Å and none of the V1–V2 pairs at 3.76 Å (0.3 μB on Ti)", "energy_meV_per_magnetic_atom": -63}, {"order": "parallel spins (0.4 μB on Ti)", "energy_meV_per_magnetic_atom": 0}]}, "structure": {"cell": {"a": 5.063, "b": 5.511, "c": 7.532, "alpha": 83.23, "beta": 90.14, "gamma": 90.21}, "sites": [["Ti", "1a", 0, 0, 0], ["Ti", "1a", -0.0011, 0.4157, 0.706], ["Ti", "1a", 0.4902, 0.5313, 0.4903], ["Ti", "1a", 0.982, 0.3983, 0.2033], ["V", "1a", 0.4932, 0.907, 0.1939], ["V", "1a", 0.4991, 0.911, 0.6928], ["V", "1a", 0.4959, 0.5231, -0.002], ["V", "1a", 0.9957, 0.0235, 0.5023], ["O", "1a", 0.1357, 0.3682, 0.941], ["O", "1a", 0.1428, 0.0708, 0.2424], ["O", "1a", 0.1863, 0.7009, 0.5995], ["O", "1a", 0.305, 0.2378, 0.5961], ["O", "1a", 0.3255, 0.8765, 0.9416], ["O", "1a", 0.3272, 0.5518, 0.2559], ["O", "1a", 0.65, 0.8569, 0.4433], ["O", "1a", 0.6662, 0.5571, 0.7426], ["O", "1a", 0.7009, 0.2146, 0.0995], ["O", "1a", 0.8179, 0.71, 0.0977], ["O", "1a", 0.8299, 0.3737, 0.4414], ["O", "1a", 0.8573, 0.0681, 0.7612]], "relaxed_in": "r²SCAN+U (U = 1.4 eV on Ti and 1 eV on V)", "starting_structure": "a calculated one from the Materials Project"}, "ground_state": {"method": "r²SCAN+U", "program": "dft", "energy_above_hull_meV_per_atom": 29}, "notes_on_the_results": {"notes": ["By their coarse meshes of k-points, the list's energies can be several meV off.", "The crystal lies 29 meV per atom above another structure of this formula, one from the Materials Project in space group R-3.", "Its opposed V moments are equal, as in an antiferromagnet, and it counts as ferrimagnetic only because no symmetry relates their sites. Spins are opposed in all of the V1–V3 pairs at 2.72 Å and in all of the V2–V4 pairs at 2.93 Å.", "This is the lowest state found from 76 collinear starts. The list's distances and energies, per V, are from rougher runs with fewer k-points, on the structure relaxed from parallel spins. With the two compared states relaxed and with the full k-points, this state lies 153 meV per V below parallel spins. The list leaves out further states, from −125 up. In the list, the state at −63 is a metal.", "The electrons with a U may settle in several states, and this is the lowest that a search found in this cell."]}}